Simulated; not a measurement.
{"formula": "LaMg5In7", "space_group": "Imm2", "property": "orbital make-up of the electronic states", "method": {"name": "r²SCAN, with Löwdin's projections of the states", "program": "our DFT code", "known_error": "In our tests on 61 crystals, our DFT code and VASP agreed within 0.05 eV on a centre and 1 point on a share nine times in ten, but another choice of orbitals often changes a share by 10 to 60% of itself, and typically moves a centre by 0.1 eV, or by 0.3 for an early metal's d and 0.7 for a metal's p."}, "notes": ["Our DFT code projects the states on free atoms' orbitals, made orthogonal by Löwdin's method, and our own script averages over energy, so counts and shares are approximate.", "A shell's centre is the mean energy of the middle 80% of its filled states, over all its element's atoms, and its marks are the means around their 10% and 90% points. Its count includes its share of the bonds, so a formally empty shell has one too.", "Energies are from the Fermi level, and states are counted down to −12 eV, or −17 for La 5d, In 5s and In 5p. A shell may have gaps between its marks, so its centre is a mean and needn't be a level. Weight in a distant band can pull a mark far out, and the centre too.", "Densities of states are of both spins, and are converged to about 5%, except beside narrow peaks and in dips. Those at the Fermi level are averaged over about 0.1 eV, so beside a steep edge they take in its tail.", "The rest of the states lies in shells that aren't named, such as most elements' outer s, or in no orbital, as between the atoms. Most metals' empty p shells aren't projected on, so their neighbours' counts and shares take in part of that weight.", "The d shell of La is wide enough to take in part of the neighbours' states, so its weight in the filled states and at the Fermi level can be too high.", "The f shell of La is empty in the free atom, so its count is mixed in from other states, and its weight in the filled states and at the Fermi level depends much on the projection.", "These states are calculated without spin–orbit coupling, which would split In 5p."], "structure": {"cell": {"a": 6.256, "b": 10.294, "c": 9.868}, "sites": [["La", "2a", 0, 0, 0], ["Mg", "2b", 0, 0.5, 0.2629], ["Mg", "8e", 0.248, 0.2521, 0.7485], ["In", "2a", 0, 0, 0.3505], ["In", "2a", 0, 0, 0.6524], ["In", "2b", 0, 0.5, 0.7301], ["In", "4d", 0, 0.3108, 0.494], ["In", "4d", 0, 0.3424, 0.0028]], "relaxed_in": "r²SCAN", "starting_structure": "a calculated one from the Alexandria database"}, "values": {"filled_shells": {"La 5d": {"electrons_per_atom": 2.3, "centre_eV": -2.1, "lower_mark_eV": -5.7, "upper_mark_eV": -0.4}, "La 4f": {"electrons_per_atom": 0.2, "centre_eV": -0.91, "lower_mark_eV": -3.2, "upper_mark_eV": -0.1}, "In 5s": {"electrons_per_atom": 1.4, "centre_eV": -5.41, "lower_mark_eV": -8.3, "upper_mark_eV": -1.5}, "In 5p": {"electrons_per_atom": 2.4, "centre_eV": -2.94, "lower_mark_eV": -6.8, "upper_mark_eV": -0.7}}, "states_at_the_fermi_level_per_eV_per_atom": 0.38, "mean_states_per_eV_per_atom_in_ranges_from_the_fermi_level": {"−1.5 to 0 eV": 0.37, "−0.3 to 0 eV": 0.34, "0 to 0.3 eV": 0.43, "0 to 1.5 eV": 0.65}, "shares_at_the_fermi_level_percent": {"In 5p": 50, "In 5s": 16, "La 5d": 13, "La 4f": 4, "the rest": 17}, "states_at_the_fermi_level_per_eV_per_atom_of_its_element": {"La 5d": 0.61, "La 4f": 0.19, "In 5s": 0.11, "In 5p": 0.35}}, "ground_state": {"method": "r²SCAN", "program": "our DFT code", "energy_above_hull_meV_per_atom": 38, "magnetic_order": "none"}, "notes_on_the_results": {"notes": ["Within 1.5 eV of the Fermi level the density of states, per eV and atom and averaged over about 0.1 eV, is highest (2.42) at the upper end of that range. Within 1.5 eV of the Fermi level it is lowest (0.33) at −0.35 eV."]}, "run_times": {"this_property": ["Our DFT code, r²SCAN single point with density of states (13 atoms, 7×7×7 k-mesh, 12×12×12 k-mesh for the density of states): 1.9 min on 16 vCPUs (AMD EPYC)."]}}